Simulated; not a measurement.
{"formula": "LaIrIn3", "space_group": "Pnma", "property": "Mössbauer parameters", "of": {"nucleus": "193Ir"}, "method": {"name": "r²SCAN", "program": "dft", "known_error": "These runs use's own PAW data, which differ from the ground state's."}, "notes": ["Spin–orbit coupling is left out, which can move the gradients at and beside Ir and In. In our tests it moved some heavy elements' by next to nothing, and Bi's in Bi₂Se₃ by over half."], "structure": {"cell": {"a": 9.13, "b": 4.495, "c": 11.769}, "sites": [["La", "4c", 0.2053, 0.25, 0.0042], ["Ir", "4c", 0.1198, 0.25, 0.3586], ["In", "4c", 0.0538, 0.25, 0.5869], ["In", "4c", 0.3519, 0.25, 0.7116], ["In", "4c", 0.3987, 0.25, 0.2917]], "relaxed_in": "r²SCAN", "starting_structure": "a calculated one from the Alexandria database"}, "values": {"sites": {"Ir": {"isomer_shift_mm_per_s": -0.29, "quadrupole_splitting_mm_per_s": 0.58, "Vzz_1e21_V_per_m2": 3.77, "asymmetry": 0.05, "Vzz_axis": "at 39° to its shortest bond (to In)"}}}, "ground_state": {"method": "r²SCAN", "program": "dft", "energy_above_hull_meV_per_atom": 37, "magnetic_order": "none"}, "notes_on_the_results": {"notes": ["The parameters are for atoms at rest. Velocities are for the γ ray of 73 keV. The splitting has the sign of eQVzz, for the ground level's tabulated quadrupole moment Q of +751 mb (Stone, IAEA, INDC(NDS)-0833, 2021).", "At Ir, a coarser mesh of k-points changes the quadrupole splitting by 0.03 mm/s.", "By Löwdin's projections in the DFT code, Ir's d orbitals hold 8.18 electrons, and dxy + dx²−y² − (dxz + dyz)/2 − dz² is +0.03, with z along the axis of Vzz. These counts move charge from anions to cations, so they compare only between sites with like neighbours, and to about 0.03 electron. A positive imbalance makes Vzz more positive, but uneven p orbitals, which aren't counted, often outweigh it.", "The isomer shift is against Ir metal, from the density at the nucleus by a straight line that is fitted to the measured shifts of 7 sites. So few sites make the known error itself unsure, and five of them are complex ions, which we calculated in salts of our own choice."]}, "run_times": {"this_property": ["r²SCAN single point with electric field gradients (20 atoms, 400 k-points): 82 s on 4 vCPUs (Intel Xeon).", "r²SCAN single point with electric field gradients on a coarser k-mesh as a check (20 atoms, 192 k-points): 36 s on 4 vCPUs (AMD EPYC).", "r²SCAN single point (20 atoms, 192 k-points): 54 s on 16 vCPUs (Intel Xeon).", "Together these used 22 vCPU-minutes."]}}